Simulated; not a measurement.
{"step": "the S vacancy + H₂ → 2 H on its cations", "site": "a vacancy of S", "place": "1.5 Å into the monolayer WS₂ from interface 1, monolayer WS₂ under amorphous HfO₂", "stack": "amorphous HfO₂ on monolayer WS₂", "series": ["the reactions of one S vacancy (at S7, a vacancy of S) in a stack of amorphous HfO₂ on monolayer WS₂, by the reagent", "the S vacancy + H₂ → 2 H on its cations, at the vacancy that S7 leaves in a stack of amorphous HfO₂ on monolayer MoS₂, and in stacks of the same bonding, by the sheet's metal"], "model": "The clean cell has 198 atoms and is 12.7 × 11.0 Å in the plane. It repeats 6 Å of monolayer WS₂ and 13 Å of amorphous HfO₂, with no vacuum. The periodic stack alternates unstrained monolayer WS₂ with amorphous HfO₂, whose outermost O atoms are 11 Å apart, across van der Waals gaps. One S atom has a weak bond of 2.9 Å to an exposed Hf. The oxide's faces have 2.9 hydroxyl groups per nm². The oxide was melted and quenched alone, between flat walls, on the learned potential NEP89, and then annealed on the learned potential PET-MAD, while a restraint kept the film from polarising along the normal. This one was chosen from 8 that r²SCAN+rVV10 relaxed, by their energies, gaps, built-in fields and odd coordinations. It was made with Mo, of which W then replaced all. r²SCAN+rVV10 aged it by keeping whichever of 294 local disturbances lowered it without ordering the glass further, and relaxed its atoms and its period. It is one model of many possible local structures.", "method": "Plane-wave PAW DFT in our DFT code, with waves that fade out about a cutoff of 510 eV and end at 561, the one k-point (¼, ¼, ¼) and 0.01 eV of Gaussian smearing. A model of springs sketched routes for this step, with its possible partners and the sides from which they meet. A learned potential followed those, and proposed 3 routes. The meta-GGA r²SCAN took a single point at each one's top, and relaxed the ends of each, with all atoms free in a fixed lattice. It ran a climbing-image nudged elastic band of five inner images on 3 of them, and the one with about the lowest top is given, with a preference for the named bonds and for low ends. The screened hybrid HSE06 then relaxed that route's ends and band again. The values in the double range-separated hybrid HISS are single points on HSE06's structures. The values in the GGA RPBE are single points on r²SCAN's structures. In this stack r²SCAN has rVV10 and HSE06 has D3(BJ), and the others have no dispersion. The periodic images of each stage's fitted dipole are removed by this study's own model of layered dielectrics. In the model that corrects for periodic images, the sheet has its bulk crystal's permittivities over one layer's spacing, and a further 0.6 Å of vacuum, with smoothed edges, parts it from the insulator on each side. That width was fitted to the far atoms' potentials in 58 charged states of such stacks with glasses, and in five with h-BN. Every functional's start, top and end were solved with a search for lower electronic states. This is one step at one site of one model, and another mechanism can be lower. The energies have no vibrations, tunnelling or temperature.", "known_errors": "Against 10 measured activation energies of H₂'s reaction with dangling bonds and of the H's loss, with zero-point terms, HSE06 was 0.35 eV off on average (16% of their size). That missed our marks, but beat predicting no change between like cases. The others' mean misses were: HISS 0.36 eV (17%), r²SCAN 0.39 eV (18%). At the Si and Ge of a channel, its barriers counted from H₂ in the gas were on average 0.33 eV too low (21%), and its energies to free an H atom 0.48 eV too high (18%). Some of the measured barriers count from H₂ dissolved in the oxide, which could move that first error by 0.1 eV (6%) either way. Those are all in Si, SiGe, SiC or SiO₂, and no other material's, passivant's or step's energy was checked. In 162 cases drawn at random, a wider search from another seed found a top over 0.1 eV lower in r²SCAN for 11, by up to 1.05 eV (65% of its barrier). In 124 cases, VASP's r²SCAN barrier on the same structures differed by 0.01 eV on average (0.9%). A site alone was relaxed once from the clean stack's structure, with no search for lower forms. ", "notes": ["In HISS the top is lower with more unpaired spins than the path had, and has that state's energy, without a relaxation of its own."], "conventions": "The reaction energy is the end's less the start's. Each is this route's own local minimum, with the reactants or the products side by side, and their lowest form can lie well under it. Atoms keep their numbers in the clean stack, but for added ones and the site's own H, which follow those, and z runs across the layers. Each near atom is given in one periodic image, so a bond may cross the cell's edge. An IAO charge is an atom's charge in our DFT code's intrinsic atomic orbitals.", "bonds_in_HSE06": {"broken": ["H199–H200"], "formed": ["W6–H199", "W17–H200", "W20–H200"]}, "barrier_eV": {"HSE06": 0.57, "HISS": 0.58, "r²SCAN": 0.62, "RPBE": 0.59}, "reverse_barrier_eV": {"HSE06": 1.26, "HISS": 1.28, "r²SCAN": 1.12, "RPBE": 1.05}, "reaction_energy_eV": {"HSE06": -0.69, "HISS": -0.71, "r²SCAN": -0.5, "RPBE": -0.46}, "eV over the neutral site alone and H₂ in the gas": {"start": {"HSE06": 0.08, "HISS": 0.31, "r²SCAN": 0.14, "RPBE": 0.6}, "top": {"HSE06": 0.65, "HISS": 0.89, "r²SCAN": 0.76, "RPBE": 1.2}, "end": {"HSE06": -0.61, "HISS": -0.4, "r²SCAN": -0.36, "RPBE": 0.14}}, "agreement_of_the_functionals": {"spread_of_the_barrier": "0.05 eV, or 9% of HSE06's barrier", "all_give_the_reaction_energy_one_sign": true}, "paths": {"HSE06": {"distance_along_it_angstrom": [0.0, 1.07, 1.87, 2.93, 3.85, 5.02, 5.81], "uncorrected_energy_eV": [0.0, 0.03, 0.13, 0.57, 0.2, -0.67, -0.69], "lengths_angstrom": {"W6–H199": [3.99, 3.47, 3.21, 2.36, 1.78, 1.69, 1.69], "W17–H200": [3.03, 3.18, 3.08, 2.83, 2.37, 1.84, 1.85], "W20–H199": [3.64, 3.48, 3.54, 3.34, 3.1, 2.78, 2.71], "W20–H200": [3.08, 3.66, 3.33, 2.85, 2.34, 1.87, 1.87], "H199–H200": [0.74, 0.74, 0.75, 0.78, 0.98, 1.75, 1.77]}}, "r²SCAN": {"distance_along_it_angstrom": [0.0, 0.93, 1.62, 2.77, 3.65, 4.55, 5.18], "uncorrected_energy_eV": [0.0, 0.02, 0.12, 0.62, 0.32, -0.37, -0.5], "lengths_angstrom": {"W6–H199": [3.95, 3.52, 3.22, 2.29, 1.79, 1.7, 1.69], "W17–H200": [3.05, 3.15, 3.08, 2.79, 2.34, 1.85, 1.84], "W20–H199": [3.63, 3.5, 3.53, 3.33, 3.08, 2.9, 2.69], "W20–H200": [3.09, 3.56, 3.28, 2.79, 2.31, 1.88, 1.88], "H199–H200": [0.75, 0.74, 0.75, 0.78, 0.99, 1.68, 1.76]}}}, "hydrogen's_vibrations_in_r²SCAN": {"moving_atoms_with_all_others_held": ["H199", "H200"], "harmonic_modes_per_cm": {"start": [134, 255, 324, 429, 575, 4322], "top": ["570i", 457, 550, 662, 945, 3651], "end": [639, 715, 1011, 1230, 1340, 1992], "H₂ in the gas": [4437]}, "zero_point_energy_to_add_eV": {"barrier": {"H": 0.014, "D": 0.01}, "top_over_H₂_in_the_gas": {"H": 0.11, "D": 0.08}, "reverse_barrier": {"H": -0.041, "D": -0.029}, "reaction_energy": {"H": 0.055, "D": 0.039}}}, "rates": {"about": "Estimates as (kT/h) exp(−barrier/kT), with any zero-point term above, and with no entropy or tunnelling. They are for atoms that already lie as at that end, so the supply of a reactant isn't in them. A barrier under 0.15 eV has none, nor has a path with no top between its ends, or an end that is held or that lies over a dip. The isotope ratio is from the harmonic partition functions of the modes above. An error of 0.1 eV is a factor of 18 at 125 °C, and of 6 at 400 °C.", "forward at 125 °C": {"log10_per_second": {"HSE06": 5.5, "HISS": 5.4, "r²SCAN": 4.9, "RPBE": 5.3}, "spread_in_decades": 0.6, "rate_over_that_with_D_for_every_moving_H": 1.5}, "forward at 400 °C": {"log10_per_second": {"HSE06": 8.8, "HISS": 8.7, "r²SCAN": 8.4, "RPBE": 8.6}, "spread_in_decades": 0.4, "rate_over_that_with_D_for_every_moving_H": 1.6}, "reverse at 125 °C": {"log10_per_second": {"HSE06": -2.5, "HISS": -2.8, "r²SCAN": -0.7, "RPBE": 0.1}, "spread_in_decades": 2.9, "rate_over_that_with_D_for_every_moving_H": 1.2}, "reverse at 400 °C": {"log10_per_second": {"HSE06": 4.0, "HISS": 3.9, "r²SCAN": 5.1, "RPBE": 5.6}, "spread_in_decades": 1.7, "rate_over_that_with_D_for_every_moving_H": 1.2}}, "electrons_in_HSE06": {"gap of monolayer WS₂, eV": 2.07, "start": {"iao_charges": {"H199": 0.01, "H200": -0.06, "W20": 0.41, "W6": 0.4, "W17": 0.39}, "localised orbitals over the valence edge of monolayer WS₂": [{"eV": 1.73, "spin": "both", "filling": 0.0, "largest_shares": {"W17": 0.24, "W20": 0.18, "W6": 0.11}}]}, "top": {"iao_charges": {"H199": 0.05, "H200": -0.02, "W20": 0.39, "W6": 0.44, "W17": 0.36}, "localised orbitals over the valence edge of monolayer WS₂": [{"eV": 0.22, "spin": "both", "filling": 1.0, "largest_shares": {"W17": 0.17, "W20": 0.14, "H200": 0.07, "W26": 0.05}}, {"eV": 1.77, "spin": "both", "filling": 0.0, "largest_shares": {"W20": 0.23, "W17": 0.18, "W6": 0.07, "H200": 0.04}}]}, "end": {"iao_charges": {"H199": -0.12, "H200": -0.17, "W20": 0.48, "W6": 0.35, "W17": 0.46}, "localised orbitals over the valence edge of monolayer WS₂": [{"eV": 1.65, "spin": "both", "filling": 0.0, "largest_shares": {"W20": 0.22, "W17": 0.21, "H200": 0.08, "W6": 0.05}}]}}, "ends_in_HSE06": {"start": [{"atom": "H199", "bonds_angstrom": {"H200": 0.745}}, {"atom": "H200", "bonds_angstrom": {"H199": 0.745}}, {"atom": "W20", "bonds_angstrom": {"S8": 2.371, "S11": 2.377, "S22": 2.383, "S21": 2.395, "S10": 2.398}}, {"atom": "W6", "bonds_angstrom": {"S8": 2.37, "S3": 2.381, "S28": 2.386, "S2": 2.393, "S27": 2.399}}, {"atom": "W17", "bonds_angstrom": {"S8": 2.374, "S40": 2.374, "S19": 2.39, "S18": 2.396, "S39": 2.406}}], "end": [{"atom": "H199", "bonds_angstrom": {"W6": 1.685}}, {"atom": "H200", "bonds_angstrom": {"W17": 1.849, "W20": 1.873}, "bond_angles_degrees": [108.3]}, {"atom": "W20", "bonds_angstrom": {"H200": 1.873, "S22": 2.364, "S8": 2.372, "S21": 2.379, "S10": 2.404, "S11": 2.415}}, {"atom": "W6", "bonds_angstrom": {"H199": 1.685, "S2": 2.384, "S3": 2.392, "S27": 2.393, "S28": 2.404, "S8": 2.412}}, {"atom": "W17", "bonds_angstrom": {"H200": 1.849, "S19": 2.365, "S8": 2.375, "S18": 2.377, "S39": 2.415, "S40": 2.419}}]}, "near_atoms_in_HSE06_angstrom": {"start": {"H200": [0.77, 0.38, 0.63], "H199": [0.77, 0.56, 1.35], "W6": [-1.09, -0.64, -1.97], "S27": [-1.11, -2.44, -0.38], "W17": [1.95, -0.64, -1.98], "W20": [0.43, 1.99, -1.98], "O160": [-1.58, 0.83, 2.32], "S2": [-2.65, 0.22, -0.37], "S39": [1.98, -2.43, -0.37], "S10": [-1.1, 2.91, -0.37], "S8": [0.42, 0.24, -3.57], "O124": [1.09, -0.1, 3.41], "S18": [3.51, 0.24, -0.39], "S21": [1.98, 2.92, -0.4], "Hf69": [-0.98, -0.68, 3.42], "W38": [0.43, -3.39, -1.92], "W9": [-2.71, 2.04, -1.91], "O183": [1.27, 2.68, 2.89], "S28": [-1.16, -2.48, -3.48], "S3": [-2.73, 0.21, -3.47], "W32": [3.57, 2.05, -1.94], "S40": [2.03, -2.49, -3.46], "S11": [-1.14, 2.98, -3.46], "Hf53": [2.53, 1.4, 3.77], "W26": [-2.72, -3.42, -1.91], "W1": [-4.3, -0.69, -1.88], "S19": [3.59, 0.21, -3.49], "S22": [1.99, 2.98, -3.49], "W45": [3.59, -3.42, -1.9], "W23": [-1.14, 4.8, -1.89], "W29": [5.17, -0.67, -1.9], "W35": [2.01, 4.81, -1.91]}, "top, those over 0.1 Å from the start": {"H200": [0.0, 0.0, 0.0], "H199": [-0.62, -0.01, 0.47], "W6": [-1.13, -0.61, -1.76], "S27": [-1.2, -2.51, -0.29], "S2": [-2.84, 0.26, -0.29], "S8": [0.35, 0.24, -3.46], "S28": [-1.19, -2.4, -3.36], "S3": [-2.72, 0.22, -3.36]}, "end, those over 0.1 Å from the start": {"H200": [1.19, 0.58, -0.77], "H199": [-0.36, -0.25, -0.54], "W6": [-1.22, -0.79, -1.88], "S27": [-1.18, -2.59, -0.3], "W17": [2.05, -0.65, -1.85], "W20": [0.53, 1.96, -1.84], "S2": [-2.76, 0.13, -0.3], "S39": [2.01, -2.5, -0.3], "S10": [-1.08, 2.84, -0.29], "S8": [0.41, 0.16, -3.38], "S18": [3.62, 0.21, -0.3], "S21": [2.07, 2.9, -0.3], "W38": [0.43, -3.47, -1.82], "W9": [-2.71, 1.96, -1.83], "S28": [-1.13, -2.63, -3.43], "S40": [2.01, -2.54, -3.37], "S11": [-1.11, 2.88, -3.36], "W26": [-2.72, -3.52, -1.88], "W23": [-1.13, 4.71, -1.82], "W35": [2.04, 4.74, -1.84]}}, "other_routes_in_r²SCAN": ["Its top lies 0.02 eV over the given one's.", "Its top lies 0.11 eV over the given one's."], "run_times": ["r²SCAN relaxation in our DFT code (198 atoms): 143 s on 16 vCPUs (AMD EPYC).", "r²SCAN single point with a search for lower states in our DFT code, 6 runs (197 to 199 atoms): 217 to 1,731 s each on 16 vCPUs (AMD EPYC, Intel Xeon).", "sketches of the reaction's routes from a model of springs: 6 s on 2 vCPUs (Intel Xeon).", "searches for saddles and their ends with a learned potential, and not DFT (199 atoms): 34 s on one shared H100.", "r²SCAN single point in our DFT code, 3 runs (199 atoms): 146 to 327 s each on 16 vCPUs (AMD EPYC, Intel Xeon).", "r²SCAN relaxation of a reaction's end in our DFT code, 7 runs (197 to 199 atoms): 166 to 610 s each on 16 vCPUs (AMD EPYC, AMD EPYC 9755, Intel Xeon).", "r²SCAN elastic band in our DFT code, 3 runs (199 atoms): 1,170 to 2,861 s each on 16 vCPUs (AMD EPYC 9755, AMD EPYC 9R45, Intel Xeon 6975P-C).", "HSE06 relaxation in our DFT code (198 atoms): 1,190 s on 16 vCPUs (AMD EPYC).", "HSE06 single point with a search for lower states in our DFT code (198 atoms): 57 s on one H200.", "HSE06 relaxation of a reaction's end in our DFT code, 3 runs (197 to 199 atoms): 901 to 1,217 s each on 16 vCPUs (Intel Xeon).", "HSE06 elastic band in our DFT code (199 atoms): 7,618 s on 32 vCPUs (AMD EPYC 9755).", "HSE06 single point with a search for lower states in our DFT code, 5 runs (197 to 199 atoms): 1,427 to 5,337 s each on 32 vCPUs (AMD EPYC, AMD EPYC 9755, Intel Xeon).", "HISS single point with a search for lower states in our DFT code, 5 runs (197 to 199 atoms): 1,609 to 3,673 s each on 32 vCPUs (AMD EPYC, AMD EPYC 9755, Intel Xeon).", "HISS single point with a search for lower states in our DFT code (198 atoms): 91 s on one H100.", "RPBE single point with a search for lower states in our DFT code, 6 runs (197 to 199 atoms): 159 to 975 s each on 16 vCPUs (Intel Xeon).", "r²SCAN displacements of hydrogen in our DFT code, 3 runs (199 atoms): 416 to 870 s each on 16 vCPUs (Intel Xeon)."]}